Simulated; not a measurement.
{"formula": "SrIrIn2", "space_group": "Cmcm", "property": "plasma frequency and Fermi velocity", "method": {"name": "r²SCAN", "program": "The DFT code and BoltzTraP2 26.3.1", "known_error": "In our tests on 28 metals, its plasma frequencies missed the measured ones by 13% in the median and were mostly too high, most of all in the magnets Fe and FeSn, at 1.7 and 2.6 times the measured."}, "notes": ["BoltzTraP2 interpolated the bands from 1212 irreducible k-points. The sums over the Fermi surface are at 300 K, without spin–orbit coupling. The plasma frequency is Drude's, unscreened. All electrons are taken to have one mean free path λ, which isn't calculated. Correlations that make electrons heavier are left out."], "structure": {"cell": {"a": 4.395, "b": 11.094, "c": 7.965}, "sites": [["Sr", "4c", 0, 0.0594, 0.25], ["Ir", "4c", 0, 0.7813, 0.25], ["In", "8f", 0, 0.3429, 0.054]], "relaxed_in": "r²SCAN", "starting_structure": "a calculated one from the Materials Project"}, "values": {"plasma_frequency_eV": 4.14, "rms_fermi_velocity_1e5_m_per_s": 5.82, "resistivity_times_mean_free_path_1e-16_ohm_m2": 17.6, "lowest_plasma_frequency_eV": 2.79, "highest_plasma_frequency_eV": 4.75, "resistivity_times_mean_free_path_along_best_axis_1e-16_ohm_m2": 13.3, "resistivity_times_mean_free_path_along_worst_axis_1e-16_ohm_m2": 35.3}, "ground_state": {"method": "r²SCAN", "program": "dft", "energy_above_hull_meV_per_atom": 0, "magnetic_order": "none"}, "notes_on_the_results": {"notes": ["The plasma frequency is 4.75 eV along a, 4.59 along c and 2.79 along b, with a root mean square of 4.14.", "The resistivity times λ is 13.3 × 10⁻¹⁶ Ω m² along a, 14.9 along c and 35.3 along b, with a harmonic mean of 17.6."]}, "run_times": {"this_property": ["r²SCAN single point with band energies (8 atoms, 240 k-points, bands at 88 k-points): 36 s on 4 vCPUs (Intel Xeon).", "r²SCAN single point with band energies, 6 runs (8 atoms, 240 k-points): from 14 s (bands at 201 k-points) to 28 s (bands at 1,212 k-points) on 16 vCPUs (AMD EPYC), summing to 1.8 min.", "BoltzTraP2, band interpolation and Boltzmann transport, 4 runs (8 atoms, 6 bands): from 4 s (88 irreducible k-points) to 11 s (1,212 irreducible k-points) on 4 vCPUs (AMD EPYC), summing to 26 s.", "Together these used 32 vCPU-minutes."]}}